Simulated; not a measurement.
{"formula": "SrWF6", "space_group": "R-3", "property": "orbital make-up of the electronic states", "method": {"name": "r²SCAN+U (U = 3 eV on W), with Löwdin's projections of the states", "program": "our DFT code", "known_error": "In our tests on eleven compounds of Cr to Ni, VASP's U, which acts on other orbitals than our DFT code's, gave the d states 1 to 9 points more of the valence edge, in one made the lowest empty state another band's, and moved the d states' centre up by up to 0.4 eV and the anion's p down by up to 0.6 in the five where those were compared, while another choice of orbitals often changes a share by 10 to 60% of itself."}, "notes": ["Our DFT code projects the states on free atoms' orbitals, made orthogonal by Löwdin's method, and our own script averages over energy, so counts and shares are approximate.", "A shell's centre is the mean energy of the middle 80% of its filled states, over all its element's atoms, and its marks are the means around their 10% and 90% points. Its count includes its share of the bonds, so a formally empty shell has one too.", "What a shell has below the lowest energy that is counted, as in the 2s bands of N, O and F, is left out, so its count can be short.", "Energies are from the valence-band top, and states are counted down to −12 eV. A shell may have gaps between its marks, so its centre is a mean and needn't be a level. Weight in a distant band can pull a mark far out, and the centre too.", "The U lowers the filled states of the shell that it acts on and raises the empty ones, so these figures depend on its size.", "The shares of the highest filled and the lowest empty state are means over any states that are degenerate with them. Those within 0.3 eV can differ, since a flatter band nearby can outweigh that state.", "The rest of the states lies in shells that aren't named, such as most elements' outer s, or in no orbital, as between the atoms. Most metals' empty p shells aren't projected on, so their neighbours' counts and shares take in part of that weight.", "The empty d shell of Sr is projected on for the shares, and not for the counts.", "The d shell of Sr is wide enough to take in part of the neighbours' states, so its weight in the filled states can be too high.", "These states are calculated without spin–orbit coupling, which would split W 5d.", "The remaining notes are on the crystal's structure and ground state.", "The gap in r²SCAN+U may be too narrow, but a U on Mo or W can also open a gap in a crystal that is really a metal.", "The magnetic orders were compared without spin–orbit coupling, which is strong on W, and can change which is lowest.", "r²SCAN+U can choose the wrong magnetic order, or give one to a crystal that really has none."], "caution": "The crystal's structure or ground state is in some doubt; see the notes after the results.", "structure": {"cell": {"a": 5.52, "c": 15.954}, "sites": [["Sr", "3a", 0, 0, 0], ["W", "3b", 0, 0, 0.5], ["F", "18f", 0.0415, 0.3889, 0.2419]], "relaxed_in": "r²SCAN+U (U = 3 eV on W)", "starting_structure": "a guess, made by putting other elements into another crystal's structure, and relaxing or resizing it with learned potentials"}, "values": {"filled_shells": {"W 5d": {"electrons_per_atom": 3.3, "centre_eV": -3.98, "lower_mark_eV": -6.9, "upper_mark_eV": -0.1}, "F 2p": {"electrons_per_atom": 5.6, "centre_eV": -4.99, "lower_mark_eV": -6.7, "upper_mark_eV": -4.0}}, "shares_within_0.3_eV_of_the_valence_band_top_percent": {"W 5d": 65, "F 2p": 32, "Sr 4d": 1, "the rest": 2}, "shares_within_0.3_eV_of_the_conduction_band_bottom_percent": {"W 5d": 78, "F 2p": 17, "Sr 4d": 2, "the rest": 3}, "shares_of_the_highest_filled_state_percent": {"W 5d": 64, "F 2p": 34, "the rest": 2}, "shares_of_the_lowest_empty_state_percent": {"W 5d": 78, "F 2p": 14, "Sr 4d": 4, "the rest": 4}, "other_spins_edge_below_the_valence_band_top_eV": 3.88, "other_spins_edge_above_the_conduction_band_bottom_eV": 1.05, "top_and_bottom_have_opposite_spins": false}, "ground_state": {"method": "r²SCAN+U", "program": "our DFT code", "energy_above_hull_meV_per_atom": 0, "magnetic_order": "ferromagnetic", "kind_of_order_is_decided_in_this_method": false}, "notes_on_the_results": {"notes": ["The remaining notes are on the crystal's structure and ground state.", "The magnetic order is undecided, since the lowest states are too close to rank with confidence.", "The gap depends on the order: in r²SCAN+U and on the same k-points, another state, with opposed spins and no net moment, has a gap that is 0.13 eV wider.", "The electrons with a U may settle in several states, and this is the lowest that a search found in this cell."]}, "run_times": {"this_property": ["Our DFT code, r²SCAN+U single point with density of states, 2 runs (8 atoms, 6×6×6 k-mesh, 12×12×12 k-mesh for the density of states, spin-polarised): 25 to 35 s each on 16 vCPUs (AMD EPYC).", "Of these, the runs added for the analysis of the shells (methods run: r²SCAN+U) used 6.7 vCPU-minutes.", "Of these, the runs added for the analysis of the band edges (methods run: r²SCAN+U) used 9.3 vCPU-minutes.", "A calculation may also rest on runs that weren't added for it."]}}